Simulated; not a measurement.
{"formula": "CaBi2O4", "space_group": "C2/c", "property": "point defect", "of": {"defect": "interstitial Bi"}, "method": {"name": "DD-RSH-CAM supercell at one k-point, with the atoms held where r²SCAN left them after a search in PBEsol, and corrected for its size", "program": "VASP 6.6.1, with our DFT code for the band gap and the permittivities, and pydefect 0.10.1 for the correction", "known_error": "This sort of defect wasn't checked systematically, but donors' levels deeper than 0.1 eV were 0.4 eV from measured ones on average, and anion vacancies' 0.2 eV."}, "notes": ["Charges from +4 to −3 were calculated, in a supercell of 56 atoms whose images lie 10.2 Å apart. There, at one mean-value k-point, away from Γ, VASP relaxed 42 defect structures with PBEsol, and then, with r²SCAN, the best at each charge that the defect held. A relaxation stops, often at its first step in the second functional, once it is predicted to gain under 4 meV more in the first or 8 meV in the second, and that gain is counted. One that runs out of steps may have up to 50 meV left. The size correction (after Kumagai and Oba) uses a static permittivity of 8 to 23 by axis.", "Each charge's spin was chosen in PBEsol, at a k-point that splits degenerate levels, so a higher one may be the true one. Only its likeliest places were calculated, so a lower one may have been missed. Only the nearest neighbours are listed, so longer bonds may be left out.", "The remaining notes are on the crystal's structure and ground state.", "With spin–orbit coupling a gap in r²SCAN is usually too narrow, so it needn't be nearer the real one than the gap without."], "caution": "Some of these results are doubtful; see the notes after them.", "structure": {"cell": {"a": 16.814, "b": 11.64, "c": 12.342, "beta": 125.02}, "sites": [["Ca", "8f", 0.0469, 0.1007, 0.4188], ["Ca", "8f", 0.2066, 0.2129, 0.3365], ["Bi", "8f", 0.0624, 0.4065, 0.4395], ["Bi", "8f", 0.0844, 0.26, 0.9888], ["Bi", "8f", 0.1472, 0.0976, 0.7683], ["Bi", "8f", 0.1911, 0.4618, 0.7844], ["O", "8f", 0.004, 0.1069, 0.9242], ["O", "8f", 0.0597, 0.3657, 0.6054], ["O", "8f", 0.0644, 0.2834, 0.1392], ["O", "8f", 0.1019, 0.062, 0.2844], ["O", "8f", 0.1452, 0.2722, 0.4532], ["O", "8f", 0.1873, 0.0826, 0.6356], ["O", "8f", 0.2002, 0.4899, 0.6216], ["O", "8f", 0.2239, 0.1844, 0.1595]], "relaxed_in": "r²SCAN", "starting_structure": "a calculated one from the Materials Project"}, "values": {"host_band_gap_eV": 4.57, "stable_charges": [4, 3, 1, -1, -3], "further_charges_may_be_stable": true, "transition_levels": [{"charges": "+4/+3", "above_valence_band_eV": 0.93, "below_conduction_band_eV": 3.65}, {"charges": "+3/+1", "above_valence_band_eV": 2.88, "below_conduction_band_eV": 1.7}, {"charges": "+1/-1", "above_valence_band_eV": 3.09, "below_conduction_band_eV": 1.48}, {"charges": "-1/-3", "above_valence_band_eV": 3.89, "below_conduction_band_eV": 0.68}]}, "ground_state": {"method": "r²SCAN", "program": "our DFT code", "energy_above_hull_meV_per_atom": 0, "magnetic_order": "none"}, "notes_on_the_results": {"notes": ["VASP then ran DD-RSH-CAM on nine of the defect's structures and on the perfect cell, with the atoms held. Those are the states that were stable in r²SCAN or might become so, and the hybrid hasn't tested any other charge. The valence-band top is the perfect cell's highest level, moved by r²SCAN's step from its k-point to the true top, and the gap of 4.6 eV is DD-RSH-CAM's by our DFT code. These values leave out spin–orbit coupling, which narrows the ground state's gap by 0.12 eV. DD-RSH-CAM's share of exact exchange falls from 100% at short range to 22% at long range, which is the inverse of the crystal's electronic permittivity, and is half way between at 0.4 Å.", "As the Fermi level rises through the gap, the defect's charge goes from +4 to +3, then +1, then −1, then −3. (+4/+3) lies 0.93 eV above the valence-band top and 3.65 eV below the conduction-band bottom. (+3/+1) lies 2.88 eV above the valence-band top and 1.70 eV below the conduction-band bottom. It takes more than one electron at once (negative U), and there the charge +2 lies 0.11 eV higher. (+1/−1) lies 3.09 eV above the valence-band top and 1.48 eV below the conduction-band bottom. It takes more than one electron at once, but there the charge 0 lies 0.09 eV higher, so near that a negative U isn't shown. (−1/−3) lies 3.89 eV above the valence-band top and 0.68 eV below the conduction-band bottom. It takes more than one electron at once, but there the charge −2 lies 0.03 eV higher, so near that a negative U isn't shown.", "At a charge of +3, it has 5 O at 2.12 to 2.52 Å, and one Ca atom has moved 3.6 Å away from it. At a charge of +4, with one unpaired electron and 66% of the atoms' spin on three O, it has 5 O at 2.09 to 2.30 Å, and one Ca atom has moved 3.7 Å away from it. At a charge of +1, it has 2 O at 2.10 to 2.12 Å, and one Bi atom has moved 1.5 Å away from it. At a charge of −1, it has 2 O at 2.45 to 2.49 Å and 1 Bi at 2.94 Å, and one O atom has moved 1.2 Å off its site. At a charge of −3, it has 4 Bi at 2.85 to 3.31 Å and 2 O at 2.88 to 3.23 Å, and one O atom has moved 1.4 Å off its site.", "At a charge of −3, DD-RSH-CAM leaves a force of 1.6 eV/Å, net of any in the perfect cell, on an atom, so that state might gain up to some tenths of an eV by relaxing.", "Where this defect's charge is +2, an atom has left its site, or a carrier lies some way off, so the defect has no clear centre. The size correction's point charge is then put at whichever of several places, among the defect's parts, makes the correction largest. One point charge describes so extended a defect only roughly, so that energy and its levels are less sure.", "At a charge of −1 at least one starting structure didn't settle, or rearranged the whole cell, and is left out. At charges of −1, −2 and −3, besides the usual starting structures, two of the structures began with this Bi in the void that it takes at a charge of +1, and two in other voids that were used for the positive charges. At least one such run didn't settle, or rearranged the whole cell, and is left out. In PBEsol and r²SCAN together, no such starting structure gave a clearly lower state that holds its charge. At −3, r²SCAN relaxed more than one structure, and the first was kept unless another lay over 0.05 eV lower, both with and without the size correction. At charges of +3, +1, −1 and −3, eleven of the structures began with this Bi exchanged with a nearby Ca, or in a further void, between cations. Low-lying results were relaxed at neighbouring charges too. At least one of those runs didn't settle, or rearranged the whole cell, and is left out. The promising ones were relaxed with r²SCAN too, and were to count only where they lay over 0.05 eV below the best other structure. In VASP's runs with r²SCAN, those led to a lower structure than the rest of the search did, by 0.16 eV at +3. Only those structures led to a state that holds a charge of +4. At +3 the hybrid was run both on the best of those structures and on the best other one, and took the lower by its own energies. At +4 and +3 this Bi has taken the place of one Ca, and lies 0.19 to 0.25 Å from that site. So the defect is there really Bi on Ca's site, with an interstitial Ca 3.48 Å away. At +4 that Ca has 5 O at 2.22 to 2.71 Å. No barrier between the forms was calculated, so a higher one may persist, with other levels. Not every stable charge has that form, and a level between two forms holds only in equilibrium, since the atoms have to change places. At +3 a structure with this Bi on Ca's site and one with it as an ordinary interstitial are about equally low, so which of them the defect takes is uncertain. Once this Bi has the site of one Ca, and that atom lies about 3.9 Å away or more, the two are taken as separate defects, and aren't counted here. Those may together cost less.", "In the study in r²SCAN, the last hole at a charge of +4 is bound hardly more deeply, if at all, than one that traps itself in the perfect crystal, which gains 0.61 eV with its self-interaction avoided. So it may belong or pass to the host, and that charge may not be stable. In our tests on nine oxides of Zn, Cd or main-group metals, DD-RSH-CAM's gap was always wider than the measured one, by 0.7 eV on average. So this gap may be too wide, and levels may lie nearer one edge or both than is given.", "The remaining notes are on the crystal's structure and ground state.", "Learned potentials relaxed some other structures of this formula and put them higher, and DFT didn't calculate them, so one may still be lower.", "The ground state's band edges weren't searched for again with spin–orbit coupling, so its gap with that may be too wide.", "Without spin–orbit coupling, a wide gap in r²SCAN of an oxide of Bi is typically within about 10% of the measured edge of absorption."]}, "run_times": {"this_property": ["Our DFT code, r²SCAN DFPT permittivity and Born charges with their ground state (56 atoms, 12 k-points, further k-points of its own for the field's response): 97 s on 16 vCPUs (AMD EPYC).", "Our DFT code, RPA@r²SCAN dielectric matrix at one q-point with its ground state (56 atoms, 1 k-point, 4,126 empty bands, 100 eV screening cutoff): 5.3 min on 16 vCPUs (AMD EPYC).", "Our DFT code, DD-RSH-CAM single point (56 atoms, 9 k-points): 5.2 min on 32 vCPUs (AMD EPYC).", "Our DFT code, DD-RSH-CAM's screened stand-in single point with band energies (56 atoms, 9 k-points, bands at 1 k-point): 5.7 min on 32 vCPUs (AMD EPYC).", "Our DFT code, r²SCAN single point (56 atoms, 12 k-points): 10 s on 16 vCPUs (AMD EPYC).", "Our DFT code, HSE06 single point with band energies (56 atoms, 9 k-points, bands at 1 k-point): 4.9 min on 32 vCPUs (AMD EPYC).", "Our DFT code, r²SCAN single point with band energies (56 atoms, 3×3×3 k-mesh, bands at 4 k-points): 23 s on 16 vCPUs (AMD EPYC).", "Our DFT code, r²SCAN DFPT Γ-point phonons, permittivity and Born charges with their ground state (56 atoms, 12 k-points, further k-points of its own for the field's response): 6.2 min on 16 vCPUs (AMD EPYC).", "pydefect, finite-size charge corrections, 58 runs: 2 to 6 s each on 4 vCPUs, summing to 2.8 min.", "Its runs, timed or not, include those on the perfect crystal, and the semilocal search for the defect's structures."]}}